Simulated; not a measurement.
{"formula": "La5IrIn2", "space_group": "Pbam", "property": "electric field gradients and quadrupole couplings", "method": {"name": "r²SCAN", "program": "dft", "known_error": "These runs use's own PAW data, which differ from the ground state's."}, "notes": ["The gradients are for atoms at rest. Vzz is the tensor's principal value of largest size. A coupling is the size of eQVzz/h, for the isotope's tabulated quadrupole moment Q (Stone, IAEA, INDC(NDS)-0833, 2021). A site's number counts its element's sites in the structure's order.", "Spin–orbit coupling is left out, which can move the gradients at and beside Ir and In. In our tests it moved some heavy elements' by next to nothing, and Bi's in Bi₂Se₃ by over half.", "At La1, La2, La3 and In, a coarser mesh of k-points may change the gradient by up to a quarter, or by 0.04 × 10²¹ V/m² where it is small."], "caution": "Some of these results are doubtful; see the notes after them.", "values": {"sites": {"La1": {"Vzz_1e21_V_per_m2": 20.4, "asymmetry": 0.0, "isotope": "139La", "quadrupole_coupling_size_MHz": 101, "highest_NQR_line_MHz": 21.7}, "La2": {"Vzz_1e21_V_per_m2": 13.7, "asymmetry": 0.24, "isotope": "139La", "quadrupole_coupling_size_MHz": 68.2, "highest_NQR_line_MHz": 14.5}, "La3": {"Vzz_1e21_V_per_m2": 5.81, "asymmetry": 0.03, "isotope": "139La", "quadrupole_coupling_size_MHz": 28.9, "highest_NQR_line_MHz": 6.2}, "Ir": {"Vzz_1e21_V_per_m2": 42.6, "asymmetry": 0.24, "Vzz_axis": "towards a neighbouring La", "isotope": "191Ir", "quadrupole_coupling_size_MHz": 841, "highest_NQR_line_MHz": 424}, "In": {"Vzz_1e21_V_per_m2": 4.43, "asymmetry": 0.99, "isotope": "115In", "quadrupole_coupling_size_MHz": 82.8, "highest_NQR_line_MHz": 12.6}}}, "structure": {"cell": {"a": 8.291, "b": 12.696, "c": 4.922}, "sites": [["La", "2a", 0, 0, 0], ["La", "4g", 0.1343, 0.3016, 0], ["La", "4h", 0.1843, 0.5703, 0.5], ["Ir", "2c", 0, 0.5, 0], ["In", "4h", 0.0766, 0.8319, 0.5]], "relaxed_in": "r²SCAN", "starting_structure": "a calculated one from the Alexandria database"}, "ground_state": {"method": "r²SCAN", "program": "dft", "energy_above_hull_meV_per_atom": 2, "magnetic_order": "none"}, "notes_on_the_results": {"notes": ["By Löwdin's projections in the DFT code, Ir's d orbitals hold 8.03 electrons, and dxy + dx²−y² − (dxz + dyz)/2 − dz² is +0.11, with z along the axis of Vzz. These counts move charge from anions to cations, so they compare only between sites with like neighbours, and to about 0.03 electron. A positive imbalance makes Vzz more positive, but uneven p orbitals, which aren't counted, often outweigh it.", "The gradient at Ir is less sure than the known error says.", "Where the asymmetry is near 1, Vzz's sign and axis say little."]}, "run_times": {"this_property": ["r²SCAN single point with electric field gradients (16 atoms, 360 k-points): 2.7 min on 4 vCPUs (Intel Xeon).", "r²SCAN single point with electric field gradients on a coarser k-mesh as a check (16 atoms, 180 k-points): 79 s on 4 vCPUs (Intel Xeon).", "r²SCAN single point (16 atoms, 180 k-points): 27 s on 16 vCPUs (AMD EPYC).", "Together these used 23 vCPU-minutes."]}}